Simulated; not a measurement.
{"material": "amorphous SiO₂/largely crystalline HfO₂ with an oxide layer of 75% Sr and 25% Mg", "family": "dipole layers between amorphous silica and largely crystalline hafnia", "design": {"dopant": "Mg", "codopant": "Sr", "share": 75}, "added_cations_1e14_per_cm2": {"Mg": 1.81, "Sr": 5.44}, "method": "Learned potentials made this structure. NEP89 quenched the two films, and PET-MAD relaxed them, and then, with every mass set to 25 u, melted the middle of the stack at 5000 K, held it at 3200 K for 4.5 ps, cooled it to 1400 K in 9 ps and then to 100 K, and relaxed it. r²SCAN at 500 eV (PAW, Γ point, dipole correction) then relaxed it for up to 12 steps, towards 0.12 eV/Å. Atoms tagged 0 stayed where the potentials put them, and those tagged 2 moved as one body. The undoped stacks' and crystalline oxides' values were calculated beforehand in the DFT code, with the same PAW files. A threshold shift is the vacuum step of a blank, which is the same stack with a layer of HfO₂, less this stack's.", "check_against_measurements": "This method missed its check: for six elements, differences between mean shifts were 0.32 V off, where 0.25 was allowed and predicting no change gives 0.44. That supports a large change's direction, and not its size. The other quantities are unchecked. Measured with Sr alone, in other stacks: the most negative of five caps of unknown dose (Kirsch et al., Applied Physics Letters, 2008), whose shifts were 0.25 to 0.6 V in size (Sivasubramani et al., VLSI Symposium 2007).", "limits": "There is no silicon channel, gate metal or fixed charge, and the layer was put at the interface by hand. The potentials have no explicit long-range electrostatics. PET-MAD's energies favour large dipoles more than r²SCAN's do, so it probably exaggerates differences between layers. The slab's free faces can set its gap. The melt's height is fixed by an assumed volume for each oxide, which the added thickness mostly repeats.", "note": "This is one small glass. Its step scatters from glass to glass by 0.6 to 1.2 V, depending on the layer, so only the mean of many is a prediction. A state's shares are as the DFT code divides it among the atoms, and another division would give other shares.", "zero_of_the_shifts": "The blank only adds HfO₂ to HfO₂, which should shift nothing, yet its vacuum step lies 0.26 ± 0.05 V from that of the stack with no layer, for an unknown cause. So the zero of these shifts is unsure by about that much, and those from the blank were mostly more negative than the measured ones.", "threshold_shift_of_all_cells_V": {"mean": -1.016, "standard_error": 0.078, "cells": 127, "mean_from_the_stack_with_no_layer": -0.744}, "r2SCAN": {"vacuum_step_hafnia_less_silica_eV": -0.409, "slab_gap_eV": 4.12, "highest_filled_state_shares": {"Si": 0.0, "O": 0.95, "Hf": 0.05, "Mg": 0.0, "Sr": 0.0}, "lowest_empty_state_shares": {"Si": 0.18, "O": 0.66, "Hf": 0.06, "Mg": 0.02, "Sr": 0.08}, "threshold_shift_V": -1.369, "largest_force_left_eV_per_angstrom": 0.12, "dopants": {"Mg": {"effective_coordination_number": 3.99, "oxygen_bond_angstrom": 1.989, "share_of_its_oxygens_on_Si": 0.57, "share_of_its_oxygens_on_Hf": 0.43}, "Sr": {"effective_coordination_number": 5.14, "oxygen_bond_angstrom": 2.52, "share_of_its_oxygens_on_Si": 0.55, "share_of_its_oxygens_on_Hf": 0.5}}, "Si_O_Si_bridges": 43, "oxygens_on_one_Si": 10, "O_O_bonds": 0}, "structure_from_the_learned_potentials": {"cell_angstrom": [10.5, 10.5, 29.0], "elements": "Si O O Si O O O O O O O O O O Si O O O O Si O Si O Si O O O Si O O Si O Si Si O O O O O Si O O Si Si Si Si Si O O O O O O Si Si O O O Si Si Si Si O O O O O O Si Si O O O O O Hf O O Hf Hf O O O Hf Hf O Hf O Hf O O Hf O O O O O O O O O O Hf Hf O Hf O Hf Hf Hf O O Hf O O O O O O O O Hf O O O O O O Hf O O Hf O Hf Hf O Hf O Hf Hf Hf O O O Mg Sr O Sr O O Mg Sr Sr O O O Sr O Sr O", "tags": "0110000011001011011111110101001001100110111010111110011011000011000001101222211212122212221112222212212111211111211122111211212112221111222121221111111111111111", "positions_angstrom": [[5.218, 5.362, 8.025], [0.896, 8.044, 9.909], [8.081, 3.77, 9.292], [4.324, 3.213, 6.136], [1.137, 1.319, 5.952], [6.629, 0.207, 6.154], [0.399, 10.289, 8.106], [4.559, 6.758, 7.466], [1.999, 5.57, 9.332], [2.364, 1.678, 12.345], [2.836, 3.386, 5.494], [2.194, 7.564, 6.682], [0.342, 1.219, 10.693], [7.838, 1.337, 8.271], [1.557, 3.968, 9.11], [8.952, 6.19, 9.962], [4.456, 1.588, 6.265], [9.274, 9.586, 9.951], [4.476, 8.676, 12.952], [8.818, 6.414, 14.751], [5.322, 5.203, 9.65], [4.225, 10.018, 9.416], [3.505, 0.755, 10.189], [5.606, 3.956, 10.754], [0.028, 6.51, 5.533], [1.813, 4.707, 13.986], [10.154, 7.907, 7.687], [0.626, 4.924, 12.972], [5.563, 3.87, 5.26], [4.366, 4.037, 7.558], [1.177, 2.386, 11.419], [4.326, 9.26, 6.313], [7.028, 4.199, 5.962], [9.232, 4.899, 9.124], [9.77, 5.352, 13.842], [3.38, 8.829, 8.678], [7.637, 2.713, 6.17], [5.118, 9.225, 10.494], [4.371, 3.206, 11.551], [1.472, 2.885, 6.23], [2.951, 7.169, 11.383], [9.647, 10.367, 12.528], [5.376, 9.673, 12.054], [0.607, 7.782, 6.364], [1.626, 6.702, 10.539], [0.201, 0.11, 6.484], [9.487, 0.342, 11.04], [2.258, 7.907, 13.96], [6.576, 4.685, 11.814], [7.621, 6.854, 13.736], [4.882, 0.712, 12.355], [1.792, 2.91, 7.822], [9.182, 0.542, 6.173], [3.402, 7.405, 12.974], [7.621, 2.264, 9.557], [9.522, 5.233, 7.583], [6.093, 2.579, 9.987], [2.146, 3.147, 10.37], [10.381, 8.952, 8.919], [7.81, 1.194, 6.67], [5.103, 0.162, 6.706], [3.623, 8.076, 7.252], [0.003, 3.955, 9.496], [8.305, 1.5, 10.836], [5.194, 0.178, 8.314], [0.514, 9.245, 5.649], [6.644, 5.122, 7.257], [0.252, 3.848, 5.757], [9.777, 5.136, 5.996], [3.827, 1.656, 11.544], [0.762, 5.931, 11.704], [8.309, 4.967, 5.274], [7.766, 2.909, 17.078], [5.395, 8.418, 21.916], [5.396, 5.7, 21.731], [1.899, 6.954, 23.313], [1.898, 5.7, 21.731], [9.66, 7.69, 15.284], [8.78, 7.063, 19.822], [5.393, 1.698, 23.304], [3.958, 2.639, 15.422], [3.644, 0.406, 23.669], [2.953, 0.903, 18.86], [7.144, 9.536, 22.201], [0.146, 4.291, 22.219], [1.893, 3.174, 21.922], [5.986, 2.568, 15.814], [7.142, 2.846, 23.739], [8.892, 1.699, 23.307], [8.895, 3.177, 21.926], [5.413, 3.77, 17.443], [3.864, 4.894, 18.191], [6.173, 4.129, 14.658], [7.144, 8.1, 23.735], [1.889, 0.45, 21.718], [8.899, 5.705, 21.737], [8.892, 0.452, 21.718], [1.897, 8.421, 21.915], [0.244, 6.911, 19.989], [0.143, 2.845, 23.74], [5.394, 0.448, 21.717], [1.249, 8.45, 17.651], [3.645, 4.288, 22.211], [2.181, 2.437, 19.712], [0.192, 2.46, 19.912], [9.974, 9.058, 16.894], [3.647, 8.102, 23.734], [1.739, 8.101, 19.564], [5.114, 7.645, 19.653], [9.578, 0.818, 19.676], [7.861, 9.957, 16.623], [3.489, 3.968, 20.056], [5.396, 6.952, 23.314], [7.044, 8.258, 20.088], [3.591, 8.926, 20.177], [5.314, 0.923, 17.05], [7.142, 0.404, 23.674], [3.648, 5.657, 23.686], [7.628, 0.63, 19.345], [5.231, 8.685, 17.982], [8.304, 5.593, 16.061], [3.646, 9.537, 22.197], [8.883, 7.951, 18.1], [3.198, 6.72, 18.982], [7.146, 5.657, 23.691], [2.324, 3.224, 17.815], [8.896, 8.423, 21.923], [0.173, 9.667, 20.105], [7.207, 4.835, 17.586], [5.396, 3.173, 21.92], [0.153, 5.658, 23.694], [1.892, 1.698, 23.306], [10.028, 0.559, 17.765], [3.306, 1.372, 16.922], [6.558, 10.168, 18.01], [7.452, 1.499, 14.799], [0.147, 9.539, 22.199], [0.14, 0.404, 23.674], [8.898, 6.956, 23.32], [9.062, 1.488, 16.138], [7.145, 4.291, 22.216], [2.621, 10.435, 15.9], [3.643, 2.846, 23.735], [0.15, 8.102, 23.733], [6.118, 5.616, 13.512], [8.071, 9.495, 14.179], [5.662, 5.992, 18.497], [1.39, 10.21, 13.821], [3.158, 5.498, 16.43], [6.91, 9.398, 12.206], [3.642, 4.56, 14.717], [7.303, 7.275, 11.018], [0.765, 4.581, 16.266], [10.084, 2.806, 15.243], [4.277, 6.151, 13.551], [0.241, 3.415, 12.293], [8.325, 3.114, 13.225], [10.051, 10.372, 15.304], [3.279, 8.05, 16.316], [8.24, 5.249, 19.173]]}, "structure_after_r2SCAN": {"cell_angstrom": [10.5, 10.5, 29.0], "elements": "Si O O Si O O O O O O O O O O Si O O O O Si O Si O Si O O O Si O O Si O Si Si O O O O O Si O O Si Si Si Si Si O O O O O O Si Si O O O Si Si Si Si O O O O O O Si Si O O O O O Hf O O Hf Hf O O O Hf Hf O Hf O Hf O O Hf O O O O O O O O O O Hf Hf O Hf O Hf Hf Hf O O Hf O O O O O O O O Hf O O O O O O Hf O O Hf O Hf Hf O Hf O Hf Hf Hf O O O Mg Sr O Sr O O Mg Sr Sr O O O Sr O Sr O", "tags": "0110000011001011011111110101001001100110111010111110011011000011000001101222211212122212221112222212212111211111211122111211212112221111222121221111111111111111", "positions_angstrom": [[5.218, 5.362, 8.025], [0.888, 8.014, 9.915], [8.033, 3.778, 9.267], [4.324, 3.213, 6.136], [1.137, 1.319, 5.952], [6.629, 0.207, 6.154], [0.399, 10.289, 8.106], [4.559, 6.758, 7.466], [1.942, 5.53, 9.293], [2.35, 1.578, 12.334], [2.836, 3.386, 5.494], [2.194, 7.564, 6.682], [0.359, 1.124, 10.645], [7.838, 1.337, 8.271], [1.519, 3.929, 9.116], [8.954, 6.163, 9.967], [4.456, 1.588, 6.265], [9.277, 9.572, 9.949], [4.634, 8.394, 12.876], [8.752, 6.143, 14.708], [5.297, 5.149, 9.654], [4.24, 9.994, 9.41], [3.505, 0.708, 10.192], [5.572, 3.864, 10.74], [0.028, 6.51, 5.533], [1.756, 4.543, 13.93], [10.154, 7.907, 7.687], [0.581, 4.786, 12.907], [5.563, 3.87, 5.26], [4.366, 4.037, 7.558], [1.186, 2.284, 11.386], [4.326, 9.26, 6.313], [7.028, 4.199, 5.962], [9.216, 4.876, 9.118], [9.699, 5.119, 13.761], [3.38, 8.829, 8.678], [7.637, 2.713, 6.17], [5.118, 9.162, 10.456], [4.379, 3.077, 11.575], [1.472, 2.885, 6.23], [2.965, 7.041, 11.32], [9.58, 10.437, 12.55], [5.416, 9.525, 12.02], [0.607, 7.782, 6.364], [1.597, 6.641, 10.519], [0.201, 0.11, 6.484], [9.466, 0.326, 11.029], [2.299, 7.796, 13.853], [6.566, 4.554, 11.792], [7.545, 6.624, 13.725], [4.839, 0.529, 12.386], [1.792, 2.91, 7.822], [9.182, 0.542, 6.173], [3.443, 7.225, 12.908], [7.608, 2.265, 9.545], [9.522, 5.233, 7.583], [6.058, 2.523, 9.927], [2.131, 3.113, 10.368], [10.381, 8.952, 8.919], [7.81, 1.194, 6.67], [5.103, 0.162, 6.706], [3.623, 8.076, 7.252], [-0.04, 3.89, 9.472], [8.307, 1.505, 10.812], [5.194, 0.178, 8.314], [0.514, 9.245, 5.649], [6.644, 5.122, 7.257], [0.252, 3.848, 5.757], [9.777, 5.136, 5.996], [3.83, 1.53, 11.583], [0.74, 5.844, 11.679], [8.309, 4.967, 5.274], [7.693, 2.612, 16.996], [5.224, 7.872, 21.826], [5.225, 5.152, 21.641], [1.727, 6.407, 23.223], [1.726, 5.153, 21.641], [9.621, 7.395, 15.225], [8.659, 6.693, 19.758], [5.222, 1.152, 23.214], [3.893, 2.303, 15.33], [3.472, -0.142, 23.579], [2.856, 0.56, 18.784], [6.973, 8.989, 22.112], [-0.026, 3.744, 22.129], [1.721, 2.627, 21.832], [5.916, 2.22, 15.755], [6.971, 2.299, 23.649], [8.721, 1.152, 23.217], [8.724, 2.63, 21.836], [5.32, 3.394, 17.392], [3.765, 4.511, 18.125], [6.101, 3.821, 14.626], [6.973, 7.553, 23.645], [1.717, -0.097, 21.628], [8.728, 5.158, 21.647], [8.721, -0.095, 21.628], [1.726, 7.874, 21.825], [0.095, 6.427, 19.897], [-0.028, 2.298, 23.65], [5.222, -0.099, 21.627], [1.146, 8.022, 17.584], [3.474, 3.742, 22.121], [2.018, 2.074, 19.583], [0.022, 2.084, 19.852], [9.88, 8.703, 16.881], [3.475, 7.555, 23.644], [1.586, 7.644, 19.498], [4.962, 7.289, 19.534], [9.437, 0.419, 19.661], [7.771, 9.575, 16.6], [3.368, 3.525, 19.961], [5.225, 6.405, 23.224], [6.896, 8.03, 19.944], [3.416, 8.517, 20.073], [5.258, 0.56, 16.969], [6.971, -0.143, 23.584], [3.477, 5.11, 23.596], [7.526, 0.383, 19.209], [5.069, 8.329, 17.872], [8.247, 5.266, 15.974], [3.475, 8.99, 22.108], [8.779, 7.505, 18.005], [3.069, 6.288, 18.955], [6.975, 5.11, 23.602], [2.191, 2.864, 17.7], [8.725, 7.876, 21.834], [-0.034, 9.163, 20.013], [7.096, 4.511, 17.49], [5.224, 2.626, 21.83], [-0.018, 5.111, 23.604], [1.721, 1.152, 23.216], [9.94, 0.163, 17.757], [3.254, 1.047, 16.86], [6.46, 9.78, 17.978], [7.412, 1.158, 14.785], [-0.024, 8.992, 22.11], [-0.031, -0.143, 23.585], [8.727, 6.408, 23.23], [8.994, 1.156, 16.149], [6.974, 3.744, 22.126], [2.53, 10.123, 15.87], [3.472, 2.299, 23.645], [-0.021, 7.554, 23.643], [6.067, 5.347, 13.531], [8.043, 9.23, 14.137], [5.533, 5.65, 18.388], [1.309, 10.067, 13.82], [3.083, 5.153, 16.37], [6.966, 9.307, 12.107], [3.58, 4.257, 14.654], [7.217, 7.048, 11.087], [0.683, 4.289, 16.191], [10.034, 2.452, 15.216], [4.228, 5.917, 13.498], [0.211, 3.285, 12.232], [8.363, 2.8, 13.274], [9.976, 10.044, 15.298], [3.17, 7.732, 16.235], [8.086, 4.9, 19.089]]}, "run_times": ["melt and quench of 2 cells with the learned potential PET-MAD, 64 runs (160 atoms): 2,063 to 6,401 s each on 4 vCPUs (AMD EPYC, Intel Xeon).", "r²SCAN relaxation, 127 runs (160 atoms): 87 to 799 s each on 16 vCPUs (AMD EPYC, Intel Xeon).", "HSE06 single point, 4 runs (160 atoms): 402 to 529 s each on 16 vCPUs (AMD EPYC)."]}